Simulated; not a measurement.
{"material": "amorphous Al₆₄Zn₃₆ oxide", "family": "silicate glasses and oxynitrides", "design": {"base": "Al", "second": "Zn", "second_percent": 36, "third": null, "third_percent": 0, "fourth": null, "fourth_percent": 0, "nitrogen": 0}, "nominal_atomic_percent": {"Al": 27.59, "O": 56.9, "Zn": 15.52}, "method": "One cell of this glass, which learned potentials quenched from the melt and DFT then relaxed. One cell's values scatter about the glass's. Springs kept the hot anions from pairing. So fast a quench leaves more disorder than a real glass has, and the composition may really crystallise or unmix. VASP then calculated the cells in r²SCAN+rVV10 at one k-point, without spin. A cell counts as relaxed if no force is over 0.15 eV/Å. A learned potential proposes how the ions follow a strain or a field, and directions in which it slides are pinned. That can leave one cell's modulus a fifth too high. The moduli are Voigt's averages, an upper bound. Neighbours are counted within 1.32 times the cation's usual distance to its three nearest anions, and their means are over the cations. The mean bond length averages each kind of bond's median. The formation energy is from the elements' crystals and molecules, whose runs had their own cutoff and k-meshes, with no correction. The electrons' responses are plain r²SCAN's. The spectrum is of independent electrons on a finer mesh, with the empty bands raised by HSE06's shift. Tauc's line is fitted where α is 30,000 to 200,000 per cm, and no gap is given where it ends well below the cells' lowest transitions. The index is at 633 nm, from ε∞ in a finite field, with that spectrum's dispersion.", "check_against_measurements": {"summary": "Against measurements on dense films and bulk glasses of oxides and oxynitrides, this method's mean error, and its root-mean-square error in a change, were: density 1% low and 5% (45 cases); Young's modulus 18% low and 21% (29 cases); index 1% high and 3% (34 cases); dielectric constant κ 3% low and 37% (76 cases); Tauc gap 13% low and 23% (31 cases, and 1 with no value). Over amorphous materials of all sorts, they were 1% high and 2% for 50 bond lengths, and 1% high and 13% for 53 coordination numbers. No formation energy or thermal conductivity was compared.", "properties": {"density": {"bar": "met", "least_change_taken_as_resolved": "12%"}, "Young's modulus": {"bar": "missed, with an error in a change of 21% (23% among films), against a bar of 11% and 64% for predicting no change", "least_change_taken_as_resolved": "26%"}, "refractive index": {"bar": "missed, with an error in a change of 4.1% among films, against a bar of 3.5% and 19% for predicting no change", "least_change_taken_as_resolved": "7%"}, "dielectric constant κ": {"bar": "missed, with an error in a change of 37% (45% among films), against a bar of 15% and 90% for predicting no change", "least_change_taken_as_resolved": "45%"}, "Tauc gap": {"bar": "missed, with an error in a change of 23%, against a bar of 9% and 39% for predicting no change", "least_change_taken_as_resolved": "26%"}, "mean bond length": {"bar": "missed, with an error in a change of 2.7% among films, against a bar of 2% and 22% for predicting no change", "least_change_taken_as_resolved": "4%"}, "mean coordination number": {"bar": "missed, with an error in a change of 13% (15% among films), against a bar of 10% and 69% for predicting no change", "least_change_taken_as_resolved": "17%"}}}, "atoms_in_the_cell": {"Al": 28, "O": 57, "Zn": 15}, "density_g_per_cm3": 3.892, "youngs_modulus_gpa": 115.793, "mean_coordination": 4.326, "mean_bond_length_angstrom": 1.863, "formation_energy_ev_per_atom": -2.727, "static_dielectric_constant": 10.237, "refractive_index": 1.755, "bulk_modulus_gpa": 95.41, "shear_modulus_gpa": 44.614, "electronic_dielectric_constant": 3.018, "hse06_gap_between_levels_at_gamma_ev": 4.194, "failures": [], "structure_from_the_learned_potential": {"cubic_cell_side_angstrom": 10.433, "positions_angstrom": {"Al": [[5.77, 7.812, 3.269], [9.92, 4.37, 8.596], [9.498, 3.28, 5.579], [0.126, 6.272, 6.183], [8.276, 9.683, 9.364], [5.805, 5.769, 8.256], [2.634, 2.145, 9.66], [3.356, 3.699, 1.75], [3.036, 7.032, 3.68], [2.527, 8.712, 9.495], [6.571, 4.459, 2.052], [0.201, 6.004, 2.309], [5.145, 2.608, 8.599], [9.599, 9.314, 6.7], [6.588, 3.032, 4.767], [9.966, 1.588, 8.198], [9.476, 1.045, 3.241], [4.281, 2.206, 5.673], [5.079, 5.588, 5.423], [7.498, 3.518, 9.714], [5.993, 0.518, 3.181], [0.525, 0.532, 0.388], [8.591, 6.763, 8.692], [5.521, 0.625, 10.421], [1.736, 5.756, 10.215], [3.623, 9.653, 4.592], [7.82, 7.262, 1.546], [5.44, 8.428, 9.336]], "O": [[1.583, 9.514, 0.37], [2.657, 2.925, 6.123], [7.714, 3.712, 1.032], [9.078, 8.529, 8.219], [8.318, 7.618, 10.352], [2.389, 6.986, 9.181], [7.176, 6.679, 7.606], [4.183, 7.637, 2.451], [5.122, 0.439, 1.672], [9.591, 5.053, 5.239], [1.026, 1.381, 9.311], [6.168, 4.093, 8.567], [5.344, 1.619, 7.082], [8.446, 5.079, 9.363], [8.431, 0.626, 8.231], [1.795, 5.675, 6.26], [5.425, 1.782, 4.291], [1.333, 6.832, 3.379], [5.335, 9.483, 4.073], [7.174, 8.596, 2.526], [4.549, 6.061, 7.032], [2.802, 3.295, 3.38], [1.13, 4.399, 9.276], [3.888, 5.62, 4.177], [7.163, 4.229, 3.676], [0.194, 4.292, 2.181], [5.029, 3.988, 1.532], [10.349, 1.533, 1.744], [10.386, 7.996, 5.752], [2.524, 9.194, 7.835], [3.164, 8.054, 5.147], [5.321, 8.876, 7.63], [2.518, 2.386, 0.922], [9.482, 10.055, 0.135], [7.719, 0.908, 3.264], [10.3, 2.193, 4.396], [3.534, 3.37, 8.745], [6.38, 2.029, 9.797], [6.418, 6.258, 1.962], [6.577, 9.685, 9.89], [7.943, 9.555, 5.894], [9.026, 6.64, 2.686], [2.471, 9.783, 3.278], [9.996, 6.032, 7.805], [4.078, 1.038, 9.363], [7.905, 2.55, 5.785], [4.081, 8.965, 10.302], [5.291, 3.854, 5.648], [9.954, 9.842, 3.549], [6.308, 6.844, 4.772], [0.463, 6.599, 0.673], [9.228, 2.795, 9.461], [2.843, 5.282, 1.058], [3.373, 0.56, 5.679], [10.204, 3.142, 7.202], [0.095, 0.419, 6.815], [5.449, 6.708, 9.702]], "Zn": [[2.455, 4.444, 4.837], [2.995, 7.392, 7.063], [3.486, 9.558, 1.66], [0.907, 8.689, 4.051], [10.284, 8.311, 0.318], [2.347, 4.353, 7.614], [4.578, 6.165, 0.933], [1.492, 1.325, 5.906], [4.041, 10.37, 7.556], [9.586, 3.321, 0.947], [6.639, 8.141, 6.438], [7.219, 0.93, 6.766], [8.113, 5.835, 4.229], [1.141, 2.704, 2.799], [8.173, 9.343, 3.979]]}}, "structure_relaxed_by_dft": {"cubic_cell_side_angstrom": 10.415, "positions_angstrom": {"Al": [[5.752, 7.802, 3.259], [9.908, 4.361, 8.579], [9.481, 3.277, 5.566], [0.131, 6.269, 6.17], [8.264, 9.674, 9.351], [5.804, 5.747, 8.233], [2.629, 2.151, 9.644], [3.361, 3.668, 1.765], [3.028, 7.021, 3.666], [2.521, 8.696, 9.474], [6.567, 4.443, 2.05], [0.198, 5.993, 2.322], [5.139, 2.595, 8.59], [9.57, 9.306, 6.687], [6.572, 3.029, 4.757], [9.953, 1.585, 8.179], [9.453, 1.043, 3.23], [4.257, 2.214, 5.657], [5.065, 5.582, 5.408], [7.493, 3.498, 9.697], [5.976, 0.527, 3.172], [0.532, 0.54, 0.386], [8.585, 6.753, 8.672], [5.513, 0.613, 10.401], [1.74, 5.741, 10.216], [3.607, 9.647, 4.574], [7.8, 7.243, 1.541], [5.432, 8.406, 9.312]], "O": [[1.58, 9.497, 0.369], [2.643, 2.929, 6.141], [7.717, 3.712, 1.029], [9.057, 8.52, 8.202], [8.319, 7.594, 10.335], [2.401, 6.967, 9.18], [7.172, 6.658, 7.574], [4.168, 7.632, 2.439], [5.104, 0.446, 1.667], [9.579, 5.048, 5.237], [1.031, 1.378, 9.284], [6.17, 4.072, 8.542], [5.325, 1.616, 7.064], [8.43, 5.066, 9.332], [8.417, 0.629, 8.215], [1.799, 5.679, 6.247], [5.409, 1.782, 4.285], [1.324, 6.817, 3.392], [5.322, 9.474, 4.061], [7.151, 8.581, 2.508], [4.535, 6.038, 7.022], [2.825, 3.246, 3.403], [1.127, 4.391, 9.277], [3.876, 5.609, 4.161], [7.167, 4.218, 3.671], [0.209, 4.279, 2.207], [5.032, 3.94, 1.541], [10.332, 1.533, 1.743], [10.343, 7.985, 5.736], [2.497, 9.189, 7.813], [3.167, 8.045, 5.128], [5.298, 8.858, 7.611], [2.511, 2.362, 0.933], [9.466, 10.051, 0.137], [7.699, 0.905, 3.251], [10.286, 2.176, 4.395], [3.542, 3.386, 8.756], [6.381, 2.013, 9.781], [6.399, 6.239, 1.962], [6.568, 9.658, 9.867], [7.92, 9.544, 5.88], [9.009, 6.639, 2.685], [2.45, 9.773, 3.266], [9.998, 6.029, 7.797], [4.076, 1.052, 9.349], [7.888, 2.549, 5.778], [4.078, 8.961, 10.269], [5.279, 3.851, 5.636], [9.921, 9.816, 3.511], [6.287, 6.833, 4.761], [0.474, 6.591, 0.69], [9.221, 2.784, 9.446], [2.844, 5.25, 1.075], [3.35, 0.573, 5.655], [10.184, 3.142, 7.187], [0.083, 0.423, 6.792], [5.457, 6.687, 9.683]], "Zn": [[2.438, 4.436, 4.832], [2.987, 7.389, 7.049], [3.464, 9.563, 1.642], [0.894, 8.684, 4.048], [10.26, 8.304, 0.344], [2.363, 4.373, 7.613], [4.571, 6.149, 0.929], [1.481, 1.335, 5.889], [4.023, 10.363, 7.535], [9.592, 3.327, 0.943], [6.622, 8.13, 6.418], [7.201, 0.934, 6.758], [8.103, 5.837, 4.235], [1.158, 2.67, 2.802], [8.15, 9.307, 3.97]]}}, "run_times": ["melt and quench on the learned potential PET-MAD-S 1.6 (with VASP's single points, to correct its pressure), 4 runs (102 atoms): 1,762 to 5,960 s each on 16 vCPUs (AMD EPYC, Intel Xeon).", "r²SCAN+rVV10 relaxation in VASP, 6 runs (100 to 102 atoms): 433 to 1,512 s each on 16 vCPUs (AMD EPYC, Intel Xeon).", "r²SCAN response to a field in VASP, 4 runs (100 to 102 atoms): 784 to 1,799 s each on 16 vCPUs (AMD EPYC, Intel Xeon).", "r²SCAN+rVV10 force constants in VASP, 4 runs (100 to 102 atoms): 1,095 to 1,668 s each on 16 vCPUs (AMD EPYC, Intel Xeon).", "r²SCAN+rVV10 elastic constants in VASP, 6 runs (100 to 102 atoms): 1,313 to 2,678 s each on 16 vCPUs (AMD EPYC, Intel Xeon).", "HSE06 levels in VASP, 4 runs (100 to 102 atoms): 151 to 302 s each on 16 vCPUs (AMD EPYC, Intel Xeon).", "r²SCAN optical spectrum in VASP, 4 runs (100 to 102 atoms): 692 to 1,859 s each on 16 vCPUs (AMD EPYC, Intel Xeon).", "melt and quench on the learned potential PET-MAD-S 1.6 (with VASP's single points, to correct its pressure), 2 runs (100 atoms): 5,817 to 6,513 s each on 4 vCPUs (AMD EPYC)."]}